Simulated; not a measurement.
{"formula": "Ni15Cu4Ge", "space_group": "P4/mmm", "property": "magnetic ground state among collinear orders", "method": {"name": "r²SCAN", "program": "dft", "known_error": "On metals of V to Ni other than oxides and halides in our tests, it told rightly whether a magnet has a net moment or is an antiferromagnet in 82 of 96, made strong magnets' net moments 14% too large on average, and gave moments to 13 of 22 that have no magnetic order. Its competing phases and elements may have used any of our builds. Put on one zero, their energies agreed within 0.13 meV per atom in nine of ten, but about one magnetic run in fifty ended in another state."}, "notes": ["The moments are spins alone, and a site's is that within a sphere whose radius is about 0.4 of its atom's shortest bond.", "A label such as Ni1 counts that element's sites, in the structure's order.", "Moments that are too large can reverse the polarisation's sign, as they do in iron.", "In our tests r²SCAN made most magnetic metals' net moments too large, a few by over half. A weak moment can be several times too large, and even a large one may not be real."], "caution": "Some of these results are doubtful; see the notes after them.", "values": {"magnetic_order": "ferromagnetic", "kind_of_order_is_decided_in_this_method": false, "net_moment_μB_per_formula_unit": 7.58, "magnetisation_T": 0.41, "site_moments_μB": {"Ni1": 0.33, "Ni2": 0.62, "Ni3": 0.61, "Ni4": 0.64, "Ni5": 0.43, "Ni6": 0.62, "Cu1": 0.03}, "spin_polarisation_at_fermi_level_percent": -54, "list_of_orders": [{"order": "parallel spins", "energy_meV_per_magnetic_atom": 0}, {"order": "spins opposed in none of the Ni2–Ni4 pairs at 2.47 Å, none of the Ni4–Ni6 pairs at 2.47 Å and 1/5 of the Ni5–Ni5 pairs at 3.52 Å (0.4 to 0.7 μB on only 93% of the Ni)", "energy_meV_per_magnetic_atom": 1.7}, {"order": "spins opposed in half of the Ni2–Ni4 pairs at 2.47 Å, none of the Ni4–Ni6 pairs at 2.47 Å and 1/5 of the Ni5–Ni5 pairs at 3.52 Å (0.4 to 0.7 μB on only 93% of the Ni)", "energy_meV_per_magnetic_atom": 12.4}]}, "structure": {"cell": {"a": 3.515, "c": 17.44}, "sites": [["Ni", "1a", 0, 0, 0], ["Ni", "2e", 0, 0.5, 0.5], ["Ni", "2g", 0, 0, 0.201], ["Ni", "2g", 0, 0, 0.4005], ["Ni", "4i", 0, 0.5, 0.1011], ["Ni", "4i", 0, 0.5, 0.3007], ["Cu", "2h", 0.5, 0.5, 0.2015], ["Cu", "2h", 0.5, 0.5, 0.4002], ["Ge", "1c", 0.5, 0.5, 0]], "relaxed_in": "r²SCAN", "starting_structure": "a calculated one from the Alexandria database"}, "ground_state": {"method": "r²SCAN", "program": "dft", "energy_above_hull_meV_per_atom": 51}, "notes_on_the_results": {"notes": ["By their coarse meshes of k-points, the list's energies can be several meV off.", "The polarisation is averaged over about 0.1 eV, and is negative since it favours the minority spin.", "The magnetic order is undecided, since the lowest states are too close to rank with confidence. One of them has opposed spins and no net moment, and the values are for another.", "This is the lowest state found from 49 collinear starts. The list's distances and energies, per Ni, are from rougher runs with fewer k-points, on the structure relaxed from parallel spins. With the full k-points, and relaxed only where that promised a gain, the best other state lies 3.0 meV per Ni higher. The list leaves out further states, from +18.1 up."]}}